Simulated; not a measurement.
{"formula": "TaV2Te6", "space_group": "C2/m", "property": "relaxed structure and formation energy", "method": {"name": "r²SCAN+rVV10", "program": "dft", "known_error": "On layered crystals in our tests, it missed measured formation enthalpies by 0.08 eV per atom and volumes by 1.9% on average. Its competing phases and elements may have used any of our builds. Put on one zero, their energies agreed within 0.13 meV per atom in nine of ten, but about one magnetic run in fifty ended in another state."}, "notes": ["A learned potential took the relaxation's first steps, and DFT finished it. No distortion of lower symmetry was looked for, except any that an order of spins or orbitals brings, so the crystal may be unstable against one.", "The values with spin–orbit coupling rest on a further run, with no atom moved and the spins started along c. All the others leave it out.", "The hull is built from a list of measured and predicted phases of these elements, in the same method. Most of those were relaxed by a learned potential and then loosely by DFT, which in a few left the potential's cell as it was.", "In our tests the cohesive energies of 22 transition metals missed by 0.4 eV per atom on average, and a compound carries its elements' errors in proportion.", "The states at the Fermi level are averaged over about 0.1 eV.", "A label such as Te1 counts that element's sites, in the structure's order.", "The formation energy is relative to bcc Ta, bcc V and trigonal Te.", "r²SCAN+rVV10 can give a metal moments that are too large, or that the real one lacks, and can choose the wrong order."], "caution": "Some of these results are doubtful; see the notes after them.", "structure": {"cell": {"a": 14.042, "b": 3.764, "c": 10.917, "beta": 120.84}, "sites": [["Ta", "2a", 0, 0, 0], ["V", "4i", 0.3281, 0, 0.6535], ["Te", "4i", 0.0056, 0, 0.2559], ["Te", "4i", 0.3327, 0, 0.4139], ["Te", "4i", 0.3305, 0, 0.9107]], "relaxed_in": "r²SCAN+rVV10", "before_relaxation": {"source": "a calculated one from the Alexandria database", "space_group": "C2/m", "cell": {"a": 14.813, "b": 3.678, "c": 11.173, "beta": 122.83}, "sites": [["Ta", "2a", 0, 0, 0], ["V", "4i", 0.33, 0, 0.6575], ["Te", "4i", 0.0091, 0, 0.2557], ["Te", "4i", 0.3277, 0, 0.4164], ["Te", "4i", 0.3327, 0, 0.9084]]}}, "values": {"formation_energy_eV_per_atom": -0.445, "energy_above_hull_meV_per_atom": 62, "cohesive_energy_eV_per_atom": 4.14, "band_gap_eV": 0.0, "states_at_fermi_level_per_eV_per_atom": 0.28, "unenhanced_sommerfeld_coefficient_mJ_per_K2_per_mol_of_atoms": 0.67, "density_g_per_cm3": 7.03, "volume_Å3_per_atom": 27.52, "magnetic_order": "ferromagnetic", "kind_of_order_is_decided_in_this_method": false, "net_moment_μB_per_formula_unit": 3.52, "formation_energy_with_spin_orbit_eV_per_atom": -0.444, "band_gap_with_spin_orbit_eV": 0.0, "states_at_fermi_level_with_spin_orbit_per_eV_per_atom": 0.23, "dimensions_of_bonding": 2, "is_polar": false, "nearest_neighbours_Å": {"V–Te": 2.65, "Ta–Te": 2.75}, "neighbours": {"Ta": "6 Te (2 at 2.75 and 4 at 2.79 Å) [TaTe₆ octahedron, angles 85 to 95°]", "V": "6 Te at 2.65 to 2.79 Å [VTe₆ octahedron, angles 82 to 100°]", "Te1": "1 Ta at 2.75 Å and 2 V at 2.76 Å", "Te2": "3 V (1 at 2.65 and 2 at 2.73 Å)", "Te3": "2 Ta at 2.79 Å and 1 V at 2.79 Å"}, "shortest_distances_of_other_pairs_Å": {"V–V": 3.47, "Ta–Ta": 3.76, "Ta–V": 3.78}, "lowest_mixture_of_other_formulas": [{"formula": "VTe2", "space_group": "Pa-3", "share_of_atoms": 0.667, "formation_energy_eV_per_atom": -0.547, "structure_is_by_analogy": true}, {"formula": "TaTe2", "space_group": "C2/m", "share_of_atoms": 0.333, "formation_energy_eV_per_atom": -0.428, "structure_is_from": "the Materials Project"}], "energy_above_that_mixture_meV_per_atom": 62}, "notes_on_the_results": {"notes": ["Through its 6 Te, Ta shares edges with 2 Ta and 4 V. Through its 6 Te, V shares edges with 2 Ta and 4 V.", "The strongest bonds, judged by their lengths, form layers, and the shortest contact between those is Te–Te at 4.07 Å.", "Another structure of this formula, one from OQMD in space group C2/m too but with its atoms arranged differently, lies 5 meV per atom below the crystal. That structure has a formation energy of −0.450 eV per atom and 26.8 Å³ per atom, and is listed with 9 atoms in its primitive cell. On its own mesh of k-points, that structure's gap is zero in r²SCAN+rVV10 (a full calculation may find another magnetic order, and a gap that differs by about 1 eV).", "The magnetic order is undecided, since the lowest states are too close to rank with confidence.", "Its electrons could fill whole bands, but these overlap the next by at least 1.26 eV."]}, "run_times": {"relaxation_and_ground_state": ["The learned potential PET-OMat, first guess at the structure, which DFT may not use (9 atoms): 10 s on 4 vCPUs (AMD EPYC).", "r²SCAN+rVV10 single point (9 atoms, 40 k-points, spin-polarised): 17 s on 4 vCPUs (AMD EPYC).", "r²SCAN+rVV10 single point, 20 runs (light settings): from 7 s (9 atoms, 225 k-points) to 71 s (36 atoms, 72 k-points, spin-polarised) on 16 vCPUs (AMD EPYC), summing to 8.1 min.", "r²SCAN+rVV10 relaxation, 10 runs (spin-polarised): from 35 s (9 atoms, 400 k-points, 5 steps) to 1.7 min (18 atoms, 225 k-points, 5 steps) on 16 vCPUs (AMD EPYC), summing to 9.9 min.", "r²SCAN+rVV10 single point with band energies (9 atoms, 450 k-points, bands at 239 k-points, spin-polarised): 49 s on 16 vCPUs (AMD EPYC).", "r²SCAN+rVV10 single point with density of states (9 atoms, 108 k-points, 864-point k-mesh for the density of states, spin-polarised): 32 s on 16 vCPUs (AMD EPYC).", "r²SCAN+rVV10+SOC single point with density of states (9 atoms, 108 k-points, 864-point k-mesh for the density of states): 87 s on 16 vCPUs (AMD EPYC).", "Together these used 5.6 vCPU-hours."]}}